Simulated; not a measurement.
{"formula": "MoSe2", "space_group": "P6_3/mmc", "property": "relaxed structure and ground state", "method": {"name": "rVV10", "program": "VASP 6.6.1", "in_general": "The crystal is relaxed with density functional theory in VASP, a plane-wave PAW code, using rVV10, a nonlocal van der Waals functional, with spin. DFT starts from a learned potential's guess (PET-MAD or PET-OMat) where that lies near the starting structure, and from the starting structure too where the guess goes far. A few collinear magnetic orders are tried wherever a moment survives, and the relaxation keeps the starting symmetry unless such an order lowers it. All this is at 0 K, for perfectly ordered crystals, without zero-point energy, spin–orbit coupling or a Hubbard U. VASP gives the energies, forces and stresses, and our own optimiser moves the atoms and the cell, with the stress corrected for the finite cutoff."}, "structure": {"cell": {"a": 3.361, "c": 13.146}, "sites": [["Mo", "2c", "1/3", "2/3", 0.25], ["Se", "4f", "1/3", "2/3", 0.6214]], "relaxed_in": "rVV10", "starting_structure": "a calculated one from the Materials Project", "before_relaxation": {"space_group": "P6_3/mmc", "cell": {"a": 3.322, "c": 13.543}, "sites": [["Mo", "2c", "1/3", "2/3", 0.25], ["Se", "4f", "1/3", "2/3", 0.6278]]}}, "values": {"volume_Å3_per_atom": 21.44, "density_g_per_cm3": 6.56, "formation_energy_eV_per_atom": -0.584, "band_gap_eV": 0.78, "least_direct_gap_eV": 1.3, "magnetic_order": "none"}, "measured": ["Measured at an unlisted temperature: a = 3.288 Å and c = 12.900 Å (James and Lavik, Acta Crystallographica 16, 1183, 1963; COD 2310945). The relaxed volume is 6.5% larger. Only the cell is compared, since that entry's coordinates are uncertain."], "notes_on_the_results": {"notes": ["Relaxed MoSe₂: space group P6_3/mmc, 6 atoms in the primitive cell, 21.44 Å³ per atom, 6.56 g/cm³", "Neighbours: Mo has 6 Se at 2.57 Å and 6 Mo at 3.36 Å [MoSe₆ trigonal prism]. Se has 3 Mo at 2.57 Å.", "The strongest bonds, judged by their lengths, form layers, and the shortest contact between those is Se–Se at 3.74 Å.", "Formation energy: −0.584 eV per atom, from bcc Mo (space group Im-3m) and trigonal Se (space group P3_121).", "Magnetism: no moments survive from a start with parallel spins.", "Band gap (rVV10): 0.78 eV, indirect, from Γ to a point near k = (0.18, 0.18, 0). The least direct gap is 1.30 eV, at K. Here k is in the reciprocal axes of the conventional cell."]}, "run_times": {"this_calculation": ["VASP, rVV10 single point, 2 runs (6 atoms): 40 s (72 k-points, spin-polarised, light settings) and 44 s (400 k-points) on 16 vCPUs.", "The learned potential PET-OMat, finite-difference Hessian to precondition DFT's relaxation, 3 runs (6 atoms): 8 to 9 s each on 4 vCPUs (AMD EPYC), summing to 25 s.", "VASP, rVV10 relaxation, 3 runs (6 atoms): from 82 s (243 k-points, 3 steps) to 2.5 min (72 k-points, 6 steps) on 16 vCPUs (AMD EPYC), summing to 5.2 min.", "VASP, rVV10 single point with band energies (6 atoms, 243 k-points, bands at 125 k-points): 80 s on 16 vCPUs (AMD EPYC).", "Together these used 2.2 vCPU-hours."]}}